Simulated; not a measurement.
{"material": "amorphous SiO₂/largely crystalline HfO₂ with an oxide layer of 50% Ac and 50% Zr", "family": "dipole layers between amorphous silica and largely crystalline hafnia", "design": {"dopant": "Zr", "codopant": "Ac", "share": 50}, "added_cations_1e14_per_cm2": {"Ac": 3.63, "Zr": 3.63}, "method": "Learned potentials made this structure. NEP89 quenched the two films, and PET-MAD relaxed them, and then, with every mass set to 25 u, melted the middle of the stack at 5000 K, held it at 3200 K for 4.5 ps, cooled it to 1400 K in 9 ps and then to 100 K, and relaxed it. r²SCAN at 500 eV (PAW, Γ point, dipole correction) then relaxed it for up to 12 steps, towards 0.12 eV/Å. Atoms tagged 0 stayed where the potentials put them, and those tagged 2 moved as one body. The undoped stacks' and crystalline oxides' values were calculated beforehand in the DFT code, with the same PAW files. A threshold shift is the vacuum step of a blank, which is the same stack with a layer of HfO₂, less this stack's.", "check_against_measurements": "This method missed its check: for six elements, differences between mean shifts were 0.32 V off, where 0.25 was allowed and predicting no change gives 0.44. That supports a large change's direction, and not its size. The other quantities are unchecked. No measured shift was compared for Ac. No measured shift was compared for Zr.", "limits": "There is no silicon channel, gate metal or fixed charge, and the layer was put at the interface by hand. The potentials have no explicit long-range electrostatics. PET-MAD's energies favour large dipoles more than r²SCAN's do, so it probably exaggerates differences between layers. The slab's free faces can set its gap. The melt's height is fixed by an assumed volume for each oxide, which the added thickness mostly repeats.", "note": "This is one small glass. Its step scatters from glass to glass by 0.6 to 1.2 V, depending on the layer, so only the mean of many is a prediction. A state's shares are as the DFT code divides it among the atoms, and another division would give other shares.", "zero_of_the_shifts": "The blank only adds HfO₂ to HfO₂, which should shift nothing, yet its vacuum step lies 0.26 ± 0.05 V from that of the stack with no layer, for an unknown cause. So the zero of these shifts is unsure by about that much, and those from the blank were mostly more negative than the measured ones.", "threshold_shift_of_all_cells_V": {"mean": -0.488, "standard_error": 0.071, "cells": 126, "mean_from_the_stack_with_no_layer": -0.225}, "r2SCAN": {"vacuum_step_hafnia_less_silica_eV": -2.55, "slab_gap_eV": 2.406, "highest_filled_state_shares": {"O": 0.94, "Si": 0.06, "Hf": 0.0, "Ac": 0.0, "Zr": 0.0}, "lowest_empty_state_shares": {"O": 0.39, "Si": 0.0, "Hf": 0.59, "Ac": 0.0, "Zr": 0.02}, "threshold_shift_V": 0.958, "largest_force_left_eV_per_angstrom": 0.079, "dopants": {"Ac": {"effective_coordination_number": 5.14, "oxygen_bond_angstrom": 2.515, "share_of_its_oxygens_on_Si": 0.45, "share_of_its_oxygens_on_Hf": 0.45}, "Zr": {"effective_coordination_number": 5.04, "oxygen_bond_angstrom": 2.082, "share_of_its_oxygens_on_Si": 0.45, "share_of_its_oxygens_on_Hf": 0.65}}, "Si_O_Si_bridges": 39, "oxygens_on_one_Si": 18, "O_O_bonds": 0}, "structure_from_the_learned_potentials": {"cell_angstrom": [10.5, 10.5, 30.0], "elements": "O O O Si O O Si O O Si Si Si O O Si Si O Si O Si O Si Si Si O O Si O Si O O O Si Si O O Si O O Si O O Si O O O O O O O O O O Si O Si Si O O Si O O O O O O O O Si O O O O O O O Hf Hf Hf Hf Hf Hf O Hf O Hf O O O O Hf O Hf O O O Hf O O Hf O O O O O O Hf Hf O O O O Hf Hf O O O O O O O O O O Hf O O O O O Hf Hf Hf Hf O Hf O Hf O O O O O Hf O Ac Zr Ac O Zr O O Ac O O O O Ac O O O O O O Zr Zr", "tags": "1001000010000011101111011111001000101000010000101111001100011000011101012112222121111112122211222211221111112121212121112122212122112222121212211111111111111111111111", "positions_angstrom": [[1.354, 9.354, 15.747], [1.394, 6.51, 7.694], [8.62, 4.161, 5.436], [1.509, 4.922, 12.95], [8.257, 10.079, 8.976], [5.277, 7.773, 5.908], [3.845, 8.242, 6.476], [9.301, 0.424, 6.874], [5.224, 8.497, 10.232], [4.896, 7.31, 9.187], [1.675, 0.043, 9.062], [8.517, 4.153, 8.564], [9.757, 8.275, 7.608], [2.667, 0.768, 8.025], [8.784, 9.31, 10.358], [8.963, 1.316, 12.185], [7.419, 1.737, 12.408], [6.628, 7.547, 6.762], [3.985, 6.327, 10.097], [2.029, 9.678, 12.153], [3.863, 2.198, 9.967], [8.402, 7.65, 15.456], [4.367, 3.67, 6.479], [5.961, 9.091, 11.516], [9.817, 8.179, 10.014], [9.718, 2.59, 11.509], [9.328, 4.209, 11.508], [0.778, 9.271, 13.138], [2.022, 5.938, 6.311], [6.277, 7.185, 8.329], [9.876, 7.761, 14.737], [3.202, 4.806, 6.344], [3.911, 0.792, 7.014], [8.727, 9.536, 7.525], [6.346, 2.368, 10.108], [3.847, 7.892, 8.08], [1.222, 10.331, 17.039], [3.892, 2.138, 6.056], [4.679, 3.568, 8.068], [0.535, 7.675, 8.414], [0.061, 2.708, 6.605], [8.413, 4.572, 12.756], [7.195, 4.681, 6.106], [7.486, 8.92, 6.694], [1.434, 8.998, 8.658], [0.747, 5.16, 5.594], [0.945, 5.664, 14.249], [3.81, 9.864, 6.233], [1.316, 6.86, 9.963], [9.357, 0.057, 11.294], [7.542, 8.833, 11.325], [2.73, 0.428, 12.926], [7.202, 4.192, 7.644], [10.064, 4.243, 6.256], [0.374, 4.704, 11.774], [2.589, 6.859, 10.874], [5.148, 2.332, 8.997], [7.341, 6.294, 6.045], [0.371, 0.977, 8.861], [5.979, 1.738, 11.609], [1.829, 0.02, 10.689], [2.702, 7.331, 5.722], [9.688, 4.899, 7.707], [8.979, 2.593, 8.681], [5.714, 4.137, 5.629], [2.604, 5.793, 12.142], [4.901, 2.495, 12.526], [8.623, 4.669, 10.107], [9.943, 1.676, 7.729], [5.486, 8.418, 12.935], [5.21, 1.019, 8.01], [5.577, 0.166, 11.539], [9.993, 0.941, 24.564], [2.157, 3.488, 13.368], [5.426, 6.844, 19.391], [1.244, 3.335, 22.548], [2.997, 4.752, 23.029], [1.244, 2.089, 24.136], [8.25, 7.334, 24.139], [10.052, 6.234, 18.41], [6.496, 4.753, 23.028], [8.303, 3.72, 20.306], [4.756, 1.286, 17.424], [8.274, 9.18, 20.282], [0.316, 7.276, 19.798], [3.475, 0.697, 18.949], [6.188, 8.005, 16.911], [8.255, 8.583, 22.556], [9.791, 3.011, 16.731], [1.246, 5.862, 22.748], [9.997, 9.998, 23.042], [1.248, 8.584, 22.556], [1.078, 3.463, 20.419], [8.307, 7.545, 19.267], [10.0, 8.63, 24.518], [2.995, 8.632, 24.512], [8.245, 2.087, 24.134], [2.994, 3.384, 24.504], [4.761, 9.573, 18.668], [6.936, 6.524, 18.128], [9.994, 3.383, 24.509], [4.745, 0.614, 22.745], [10.097, 9.816, 20.863], [8.729, 6.787, 16.818], [6.435, 9.542, 20.928], [5.173, 9.935, 15.396], [4.692, 8.46, 20.379], [1.463, 7.298, 15.189], [4.747, 5.866, 22.741], [9.799, 2.373, 19.64], [6.493, 3.383, 24.5], [1.685, 9.795, 18.502], [2.994, 10.0, 23.038], [5.897, 3.011, 17.314], [3.0, 6.189, 24.557], [7.927, 10.294, 18.628], [8.248, 0.61, 22.75], [7.279, 2.667, 18.857], [2.911, 4.394, 20.834], [6.478, 4.424, 20.906], [2.995, 0.944, 24.56], [7.271, 1.403, 16.637], [1.243, 0.612, 22.751], [4.743, 3.34, 22.545], [6.495, 10.001, 23.037], [8.455, 5.075, 18.851], [6.497, 6.19, 24.556], [2.008, 2.203, 19.127], [8.251, 3.334, 22.548], [8.248, 5.863, 22.745], [8.809, 1.551, 17.925], [4.719, 3.542, 20.459], [4.744, 2.09, 24.13], [4.748, 7.336, 24.135], [9.996, 6.188, 24.561], [9.997, 4.75, 23.033], [4.615, 1.655, 20.183], [1.247, 7.335, 24.14], [6.526, 4.963, 16.982], [6.498, 8.632, 24.509], [2.943, 7.49, 20.007], [4.746, 8.588, 22.553], [6.493, 0.943, 24.558], [1.378, 8.77, 20.404], [10.158, 0.249, 16.842], [2.13, 2.419, 11.251], [5.34, 8.032, 14.841], [3.878, 1.867, 14.547], [3.089, 9.96, 20.804], [6.185, 10.14, 17.138], [2.773, 8.31, 11.707], [4.567, 3.988, 18.52], [3.254, 5.979, 18.02], [2.134, 1.146, 16.754], [2.592, 4.051, 16.426], [9.524, 1.048, 13.712], [5.766, 3.158, 15.319], [7.858, 4.245, 14.895], [3.504, 7.249, 15.389], [1.05, 6.754, 17.007], [10.024, 4.63, 20.96], [0.973, 4.642, 18.686], [7.204, 6.848, 14.704], [8.131, 9.272, 15.501], [1.263, 3.044, 17.27], [10.017, 9.894, 14.664]]}, "structure_after_r2SCAN": {"cell_angstrom": [10.5, 10.5, 30.0], "elements": "O O O Si O O Si O O Si Si Si O O Si Si O Si O Si O Si Si Si O O Si O Si O O O Si Si O O Si O O Si O O Si O O O O O O O O O O Si O Si Si O O Si O O O O O O O O Si O O O O O O O Hf Hf Hf Hf Hf Hf O Hf O Hf O O O O Hf O Hf O O O Hf O O Hf O O O O O O Hf Hf O O O O Hf Hf O O O O O O O O O O Hf O O O O O Hf Hf Hf Hf O Hf O Hf O O O O O Hf O Ac Zr Ac O Zr O O Ac O O O O Ac O O O O O O Zr Zr", "tags": "1001000010000011101111011111001000101000010000101111001100011000011101012112222121111112122211222211221111112121212121112122212122112222121212211111111111111111111111", "positions_angstrom": [[1.402, 9.825, 15.717], [1.394, 6.51, 7.694], [8.62, 4.161, 5.436], [1.46, 5.108, 12.953], [8.257, 10.079, 8.976], [5.277, 7.773, 5.908], [3.845, 8.242, 6.476], [9.301, 0.424, 6.874], [5.235, 8.534, 10.183], [4.896, 7.31, 9.187], [1.675, 0.043, 9.062], [8.517, 4.153, 8.564], [9.757, 8.275, 7.608], [2.667, 0.768, 8.025], [8.814, 9.31, 10.344], [9.072, 1.412, 12.012], [7.532, 1.745, 12.278], [6.628, 7.547, 6.762], [4.014, 6.337, 10.123], [2.206, 9.805, 12.132], [3.895, 2.162, 9.981], [8.376, 8.205, 15.357], [4.367, 3.67, 6.479], [5.989, 9.223, 11.4], [9.818, 8.152, 9.995], [9.786, 2.679, 11.284], [9.359, 4.285, 11.435], [1.08, 9.295, 13.255], [2.022, 5.938, 6.311], [6.277, 7.185, 8.329], [9.817, 8.257, 14.58], [3.202, 4.806, 6.344], [3.911, 0.792, 7.014], [8.727, 9.536, 7.525], [6.402, 2.496, 10.019], [3.847, 7.892, 8.08], [1.296, 10.916, 16.903], [3.892, 2.138, 6.056], [4.679, 3.568, 8.068], [0.535, 7.675, 8.414], [0.061, 2.708, 6.605], [8.433, 4.576, 12.68], [7.195, 4.681, 6.106], [7.486, 8.92, 6.694], [1.434, 8.998, 8.658], [0.747, 5.16, 5.594], [0.861, 6.007, 14.146], [3.81, 9.864, 6.233], [1.351, 6.872, 9.969], [9.442, 0.048, 11.271], [7.56, 8.87, 11.304], [2.873, 0.588, 12.864], [7.202, 4.192, 7.644], [10.064, 4.243, 6.256], [0.376, 4.824, 11.743], [2.629, 6.936, 10.87], [5.148, 2.332, 8.997], [7.341, 6.294, 6.045], [0.371, 0.977, 8.861], [6.082, 1.842, 11.51], [1.833, 0.09, 10.69], [2.702, 7.331, 5.722], [9.688, 4.899, 7.707], [8.979, 2.593, 8.681], [5.714, 4.137, 5.629], [2.616, 5.927, 12.178], [5.05, 2.629, 12.436], [8.622, 4.752, 10.065], [9.943, 1.676, 7.729], [5.435, 8.714, 12.854], [5.21, 1.019, 8.01], [5.662, 0.292, 11.305], [10.093, 1.61, 24.379], [2.063, 3.678, 13.424], [5.514, 7.462, 19.309], [1.344, 4.003, 22.363], [3.096, 5.42, 22.845], [1.343, 2.758, 23.951], [8.349, 8.002, 23.954], [10.168, 6.848, 18.172], [6.595, 5.422, 22.844], [8.401, 4.349, 20.117], [4.811, 1.862, 17.23], [8.372, 9.812, 20.103], [0.466, 7.975, 19.475], [3.586, 1.347, 18.801], [6.233, 8.558, 16.811], [8.355, 9.252, 22.372], [9.845, 3.612, 16.581], [1.345, 6.531, 22.564], [10.096, 10.667, 22.857], [1.347, 9.252, 22.371], [1.172, 4.11, 20.205], [8.405, 8.166, 19.136], [10.099, 9.299, 24.334], [3.095, 9.301, 24.327], [8.345, 2.756, 23.949], [3.093, 4.053, 24.32], [4.862, 10.201, 18.513], [7.012, 7.1, 18.05], [10.094, 4.052, 24.325], [4.844, 1.282, 22.56], [10.182, 10.453, 20.703], [8.737, 7.326, 16.681], [6.541, 10.201, 20.765], [5.26, 10.444, 15.251], [4.798, 9.098, 20.206], [1.469, 7.775, 14.809], [4.846, 6.535, 22.556], [9.887, 2.997, 19.482], [6.592, 4.052, 24.315], [1.796, 10.471, 18.38], [3.093, 10.669, 22.853], [5.924, 3.613, 17.168], [3.1, 6.858, 24.373], [8.006, 10.905, 18.459], [8.347, 1.279, 22.565], [7.357, 3.292, 18.702], [2.995, 5.047, 20.682], [6.578, 5.093, 20.726], [3.094, 1.612, 24.376], [7.346, 2.013, 16.485], [1.342, 1.28, 22.566], [4.842, 4.008, 22.361], [6.594, 10.67, 22.853], [8.563, 5.692, 18.691], [6.596, 6.858, 24.372], [2.102, 2.831, 18.928], [8.35, 4.003, 22.363], [8.347, 6.532, 22.561], [8.874, 2.173, 17.762], [4.802, 4.233, 20.261], [4.843, 2.758, 23.945], [4.848, 8.005, 23.951], [10.095, 6.857, 24.377], [10.096, 5.418, 22.849], [4.722, 2.34, 20.011], [1.346, 8.004, 23.955], [6.536, 5.567, 16.92], [6.597, 9.3, 24.325], [3.044, 8.16, 19.887], [4.846, 9.257, 22.369], [6.592, 1.612, 24.373], [1.489, 9.426, 20.214], [10.222, 0.813, 16.73], [2.134, 2.568, 11.211], [5.331, 8.497, 14.76], [3.992, 2.233, 14.467], [3.19, 10.641, 20.647], [6.287, 10.719, 16.964], [2.87, 8.414, 11.628], [4.559, 4.601, 18.343], [3.296, 6.639, 17.746], [2.171, 1.733, 16.532], [2.68, 4.678, 16.259], [9.79, 1.319, 13.495], [5.802, 3.748, 15.22], [7.972, 4.836, 14.852], [3.489, 7.731, 15.242], [1.04, 7.294, 16.706], [10.126, 5.275, 20.787], [1.056, 5.253, 18.487], [7.201, 7.407, 14.589], [8.184, 9.832, 15.491], [1.359, 3.646, 17.044], [10.104, 10.317, 14.663]]}, "run_times": ["melt and quench of 2 cells with the learned potential PET-MAD, 64 runs (166 atoms): 3,029 to 5,940 s each on 4 vCPUs (AMD EPYC, Intel Xeon).", "r²SCAN relaxation, 128 runs (166 atoms): 300 to 3,095 s each on 16 vCPUs (AMD EPYC, Intel Xeon).", "HSE06 single point, 4 runs (166 atoms): 790 to 1,558 s each on 16 vCPUs (AMD EPYC, Intel Xeon)."]}